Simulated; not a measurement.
{"material": "amorphous Zn₆₃Sn₂₆In₁₁ oxide", "nominal_atomic_percent": {"In": 4.75, "O": 56.8, "Sn": 11.23, "Zn": 27.21}, "how_its_cells_were_made": "The learned potential PET-MAD-S 1.6 cooled 6 melts of about 100 atoms (starting temperature 3200 to 4000 K) at 71 to 88 K/ps, with its pressure corrected to DFT's, to 45% of their starting temperature, and then to 300 K in a few ps. VASP, in r²SCAN+rVV10 without spin, then relaxed each glass's atoms and volume at 0 K. Springs kept the hot anions from pairing. So fast a quench leaves more disorder than a real glass has, and the composition may really crystallise or unmix.", "cell": "Number 6 of 6. One cell's values scatter about the glass's.", "atoms_in_the_cell": {"In": 4, "O": 55, "Sn": 11, "Zn": 27}, "structure": {"method": "A learned potential's quench, last relaxed in r²SCAN+rVV10 by our DFT code.", "cubic_cell_side_angstrom": 10.668, "positions_angstrom": {"In": [[8.06, 2.84, 0.13], [6.06, 3.28, 8.25], [3.69, 8.74, 8.76], [0.5, 10.45, 9.78]], "O": [[9.71, 5.29, 6.19], [3.26, 9.83, 6.78], [9.83, 9.11, 0.15], [5.6, 1.42, 7.18], [10.04, 3.81, 8.97], [9.74, 5.92, 1.16], [1.55, 1.78, 9.77], [4.59, 6.1, 10.61], [8.54, 4.2, 4.05], [7.35, 4.78, 9.39], [1.47, 8.95, 8.73], [5.66, 7.88, 8.25], [3.71, 8.75, 0.36], [9.74, 6.88, 8.39], [7.93, 3.42, 7.12], [4.92, 4.84, 7.63], [1.24, 6.39, 10.09], [3.68, 1.2, 1.65], [7.58, 6.89, 3.35], [1.96, 4.13, 0.52], [1.79, 4.55, 8.12], [7.1, 2.04, 4.4], [8.55, 0.81, 6.16], [9.74, 3.3, 1.2], [4.28, 4.31, 2.54], [4.79, 7.38, 5.26], [0.16, 3.04, 6.01], [0.93, 0.33, 1.32], [7.98, 8.44, 5.53], [5.91, 10.15, 4.25], [4.24, 3.54, 9.89], [0.28, 0.71, 7.67], [6.42, 9.99, 1.1], [2.8, 4.46, 5.15], [6.69, 1.95, 9.64], [2.62, 2.28, 7.0], [9.42, 1.15, 10.01], [4.93, 7.42, 2.66], [4.38, 0.02, 9.26], [7.44, 6.28, 6.85], [1.87, 0.87, 4.51], [0.22, 9.28, 5.3], [3.07, 6.79, 8.27], [0.79, 8.36, 2.23], [2.42, 6.41, 3.26], [0.83, 3.94, 3.52], [7.78, 9.83, 8.57], [7.14, 7.48, 0.14], [1.42, 6.85, 6.05], [5.85, 4.86, 4.66], [10.34, 6.46, 4.05], [6.97, 4.6, 1.48], [2.78, 9.13, 3.7], [6.8, 2.14, 1.87], [8.77, 10.45, 3.15]], "Sn": [[0.8, 5.06, 5.22], [8.82, 2.74, 5.51], [6.63, 3.7, 3.25], [0.87, 2.66, 8.05], [8.5, 6.48, 5.05], [8.78, 5.12, 8.0], [1.04, 7.08, 8.12], [3.0, 5.26, 9.7], [4.31, 5.9, 3.88], [1.14, 7.94, 4.18], [6.93, 0.38, 2.72]], "Zn": [[5.38, 6.49, 6.84], [3.99, 9.2, 5.17], [9.13, 9.93, 5.04], [3.37, 4.11, 6.95], [3.76, 0.89, 7.58], [4.51, 10.57, 0.57], [7.9, 6.36, 1.49], [6.23, 0.28, 8.82], [1.41, 10.57, 6.17], [2.28, 4.52, 2.36], [0.23, 1.96, 0.7], [7.94, 9.22, 10.47], [6.49, 0.71, 5.72], [2.94, 8.1, 1.99], [2.33, 0.32, 2.76], [7.48, 8.29, 7.44], [0.08, 7.46, 0.63], [6.29, 8.19, 3.98], [10.17, 9.87, 1.98], [5.17, 4.41, 0.76], [3.08, 2.33, 0.23], [0.07, 4.73, 10.6], [9.9, 4.66, 2.63], [8.98, 0.68, 8.14], [5.4, 7.86, 0.86], [2.13, 2.61, 4.89], [6.21, 6.39, 9.44]]}}, "density": {"method": "The volume that VASP's r²SCAN+rVV10 gave after the learned potential's quench.", "known_error": "It was 4% from the measured density (root mean square) in 45 oxide glasses and dense films.", "g_per_cm3": 6.03}, "thermal_conductivity": {"method": "Calculated by the harmonic theory of Allen and Feldman, in r²SCAN+rVV10 without spin, by our plane-wave PAW DFT code. That relaxed the cell's atoms again at its volume, to 0.003 eV/Å, and found its force constants by perturbation theory, at 500 eV and Γ. They were interpolated to 4×4×4 wavevectors, with the long-ranged forces of the Born charges. A mode's diffusivity sums its couplings to the others by the heat flux, and we gave that sum's delta function a Gaussian's standard deviation of 1 meV, which is four spacings of the lower half of the modes. The modes have Bose–Einstein statistics, and the structure is frozen at every temperature. Anharmonicity, the long free paths of sound waves, any electrons' heat and a film's interfaces are left out.", "known_error": "It usually reads low, and it failed its check on films. For about 55 bulk oxide glasses at room temperature, it gave a median 0.8 of the measured value, and 0.65 to 1.1 for eight in ten. About a quarter of those were measured as diffusivities, which we multiplied by our own heat capacities. For 19 oxide and nitride films the median was 0.8 too, but that range was 0.5 to 1.6, and it predicted the changes between one laboratory's films no better than assuming none. In–Zn and In–Ga–Zn oxides read 0.45 to 0.75, and no oxide of Hf or Zr could be checked. Other temperatures are nearly unchecked, and the cold values can be much lower still, as Si₃N₄'s was at 100 K.", "at_300_k_w_per_m_k": 0.731, "along_x_y_and_z_at_300_k_w_per_m_k": [0.717, 0.732, 0.743], "by_temperature_w_per_m_k": {"100 K": 0.422, "150 K": 0.547, "200 K": 0.632, "250 K": 0.69, "300 K": 0.731, "400 K": 0.779, "500 K": 0.805, "600 K": 0.82}}, "dielectric_response": {"method": "Perturbation theory in r²SCAN+rVV10 by our DFT code, on a shifted 2×2×2 mesh, with the ions' part from the harmonic modes at Γ. One soft mode can dominate that part in a cell.", "known_error": "These weren't themselves checked against measurements. In 356 oxide cells both constants were a median 2% above those of a method in VASP, whose static constant erred by about 25% against measured oxides. That one was 1.6 to 1.8 times too high for five of nine films with much La or Zr, and only 0.4 to 0.6 of the four highest measured constants, those of Nb₂O₅, SrTa₂O₆, LaLuO₃ and a bismuth borate.", "electronic_dielectric_constant": 4.41, "static_dielectric_constant": 16.3, "mean_born_charges_e": {"In": 3.31, "O": -2.06, "Sn": 3.91, "Zn": 2.12}}, "run_times": ["r²SCAN+rVV10 relaxation, perturbation theory with a field and Allen–Feldman sums in our DFT code (97 atoms): 757 s on 16 vCPUs (AMD EPYC)."]}